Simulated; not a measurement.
{"molecule": "IrF3(OH)", "what": "The cross section and rate for the ionisation of trifluoro(hydroxo)iridium by electrons, with its polarisability, in the gas", "formula": "HF3IrO", "ligands": {"OH": "hydroxo"}, "about": "Each species is calculated as one molecule in vacuum, in its lowest form found. Molecules are chosen to fill series, and some have never been made.", "series": ["The ions of MF3(OH), in the gas", "The ions of IrF3X, in the gas", "The ions of IrFₙ(OH), in the gas"], "method": {"structure": "The lowest form found of the neutral, a quartet, from starts that the learned potential OrbMol-v2 proposed. It was relaxed in ωB97X-D3(BJ), in PySCF.", "cross_section": "The binary-encounter-Bethe (BEB) model of Kim and Rudd (Phys. Rev. A 50, 3954), a formula with no fitted constant, on the binding and kinetic energies of Hartree–Fock orbitals from PySCF 2.15.1. Those are in def2-TZVP. The level with the largest share (98%) of the orbital that ωB97X-D3(BJ)'s ion lacks is moved to ωB97M-V's vertical ionisation energy, as is any that lies above that, and the others keep Hartree–Fock's energies, which are often too deep. The rates depend strongly on those levels, so they're rougher than the peak. It's the total over all the ions that a collision gives, but leaves out excitation followed by autoionisation. Orbitals of like energies are listed together. Atoms beyond Ne have that basis uncontracted, and SBKJC core potentials, after Huo and Kim (Chem. Phys. Lett. 319, 576). Ionisation from those cores is left out.", "on_G₀W₀'s_levels": "The same sum, on ωB97X-D3(BJ)'s orbitals in that basis, with their binding energies from PySCF's G₀W₀ (density-fitted, by analytic continuation), and with no level moved. Each estimates a band of the photoelectron spectrum, without spin–orbit coupling, though beyond about 20 eV a real band often breaks up into satellites. Levels that DFT puts deeper than 40 eV only keep DFT's energies, and are marked so. A level's make-up is Löwdin's, in the free atoms' orbitals. Each spin has levels of its own, which only roughly stand for the ion's multiplets.", "dipole_and_polarisability": "ωB97M-V without its VV10 term, in PySCF, with all electrons in x2c-TZVPPall and diffuse functions. The polarisability is the electronic part alone, from the dipole in small static fields."}, "checks_against_measurements": ["On 1 measured peak cross section of a transition metal's compound, BEB on Hartree–Fock's levels is off by 0.30 Å² (2.0%), but that is too few to judge. BEB on G₀W₀'s levels is off by 9.7%.", "The rates, and the cross sections away from the peak, aren't checked.", "On 23 measured first photoelectron bands of transition metals' compounds (mostly closed shells), G₀W₀ is off by a mean of 0.25 eV (2.6%) and at most 0.7 eV, which passes the limit of 5% that was set beforehand. Their deeper levels aren't checked.", "On 16 measured polarisabilities (of hydrides, halides, three metallocenes and OsO4), ωB97M-V is off by a mean of 0.31 Å³ (3.6%), which passes the limit of 6% that was set beforehand, as do its trends. It had no case like this one, so this counts as unchecked."], "doubts": ["Some of these results are doubtful; see the notes after them."], "vertical_ionisation_energy_eV": {"ωB97M-V": 11.56, "PBE0-D3(BJ)": 11.39, "r²SCAN-D4": 11.01, "B2GP-PLYP-D3(BJ)": 11.82, "CCSD(T)": 11.48}, "Hartree–Fock_orbitals_[binding_eV,kinetic_eV,electrons]": [[14.3, 56.2, 2], [14.9, 76.6, 1, "moved to the ionisation energy"], [15.3, 72.5, 1], [15.8, 70.0, 2], [16.0, 88.9, 1], [16.6, 83.2, 2], [17.5, 78.5, 3], [17.7, 78.8, 1], [17.8, 86.2, 2], [18.2, 79.1, 2], [18.8, 79.6, 3], [19.1, 75.5, 1], [19.7, 69.0, 1], [21.0, 67.4, 2], [21.5, 68.5, 4], [23.0, 60.6, 1], [37.1, 73.9, 1], [38.0, 75.5, 1], [42.8, 106.6, 4], [43.6, 102.8, 2], [70.0, 61.3, 3], [76.0, 60.7, 3], [118.7, 46.6, 1], [123.1, 45.9, 1], [561.4, 794.5, 2], [715.9, 1013.4, 6]], "BEB_cross_section_Å²": {"12 eV": 0.011, "15 eV": 0.118, "20 eV": 0.958, "30 eV": 3.54, "50 eV": 6.43, "70 eV": 7.67, "100 eV": 8.28, "200 eV": 7.66, "500 eV": 5.09, "1000 eV": 3.25}, "its_peak": {"eV": 114, "Å²": 8.33}, "BEB_rate_coefficient_for_Maxwellian_electrons_m³_per_s": {"kT = 2 eV": {"value": 2.5e-17, "with_the_methods'_highest_and_lowest_ionisation_energies": [2.3e-17, 3e-17]}, "kT = 3 eV": {"value": 3.7e-16, "with_the_methods'_highest_and_lowest_ionisation_energies": [3.5e-16, 4e-16]}, "kT = 5 eV": {"value": 4.1e-15, "with_the_methods'_highest_and_lowest_ionisation_energies": [4e-15, 4.2e-15]}, "kT = 10 eV": {"value": 3.3e-14, "with_the_methods'_highest_and_lowest_ionisation_energies": [3.3e-14, 3.4e-14]}}, "on_G₀W₀'s_levels": {"G₀W₀_levels_[binding_eV,kinetic_eV,electrons,make-up]": [[11.6, 52.8, 1, "70% Ir 5d, 21% Ir 6s"], [11.8, 80.0, 1, "42% Ir 5d, 39% O 2p"], [12.2, 85.3, 1, "46% Ir 5d, 39% F 2p"], [12.6, 87.3, 1, "52% Ir 5d, 47% F 2p"], [12.7, 55.5, 1, "68% Ir 5d"], [13.2, 67.8, 1, "57% O 2p, 34% F 2p"], [13.7, 79.0, 1, "50% O 2p, 45% F 2p"], [14.2, 86.6, 1, "91% F 2p"], [14.4, 79.5, 1, "49% O 2p, 45% F 2p"], [14.9, 77.9, 2, "73% F 2p, 23% O 2p"], [15.1, 86.4, 2, "92% F 2p"], [15.3, 69.1, 1, "62% F 2p, 27% Ir 5d"], [16.0, 85.2, 4, "92% F 2p"], [16.1, 75.0, 2, "74% F 2p"], [16.7, 75.7, 1, "60% F 2p, 25% O 2p"], [16.8, 63.2, 1, "54% Ir 5d, 31% F 2p"], [17.4, 67.7, 2, "55% F 2p, 36% Ir 5d"], [18.3, 67.8, 1, "46% F 2p, 34% Ir 5d"], [18.4, 75.3, 1, "65% F 2p"], [18.9, 73.3, 1, "58% F 2p, 30% Ir 5d"], [19.2, 60.9, 1, "45% O 2p, 22% Ir 5d"], [19.8, 60.0, 1, "39% O 2p, 29% Ir 5d"], [32.0, 75.5, 1, "75% O 2s"], [32.7, 76.6, 1, "75% O 2s"], [36.3, 107.2, 3, "93% F 2s"], [37.1, 105.8, 3, "90% F 2s"], [63.3, 61.2, 3, "99% Ir 5p", "DFT's"], [65.5, 61.0, 3, "99% Ir 5p", "DFT's"], [107.8, 47.0, 2, "99% Ir 5s", "DFT's"], [525.1, 793.9, 2, "100% O 1s", "DFT's"], [674.4, 1012.9, 6, "100% F 1s", "DFT's"]], "BEB_cross_section_Å²": {"12 eV": 0.0158, "15 eV": 0.448, "20 eV": 2.21, "30 eV": 5.49, "50 eV": 8.79, "70 eV": 10.1, "100 eV": 10.6, "200 eV": 9.49, "500 eV": 6.17, "1000 eV": 3.9}, "its_peak": {"eV": 104, "Å²": 10.6}, "BEB_rate_coefficient_for_Maxwellian_electrons_m³_per_s": {"kT = 2 eV": 7e-17, "kT = 3 eV": 8.6e-16, "kT = 5 eV": 7.8e-15, "kT = 10 eV": 5.3e-14}, "agreement": "Its first level, at 11.64 eV, is 2% below ωB97M-V's vertical ionisation energy without its spin–orbit shift. Its peak is 27% above that on Hartree–Fock's levels, and its rate at kT = 3 eV is 136% above theirs."}, "in_ωB97M-V": {"dipole_moment_D": 2.45, "mean_polarisability_Å³": 7.11}, "atoms_in_ωB97X-D3(BJ)_Å": "Ir 0.000 0.000 0.000; F -0.413 -1.756 -0.335; F 0.455 1.761 0.337; F -1.789 0.481 -0.131; O 1.797 -0.452 0.142; H 2.391 0.286 0.338", "notes_on_the_results": {"doubts": ["The spin–orbit shift, which is only rough for a transition metal's ions, is 0.32 eV for the vertical ionisation energy.", "In ωB97M-V, IrF3(OH)⁺ at the neutral's structure is a mixture of spins (⟨S²⟩ is 2.34, against 2.00 for a pure triplet), and no energy is corrected for that."]}, "run_times": ["ωB97X-D3(BJ) relaxations of a neutral species, with its vibrations, and its single points in four functionals and with spin–orbit coupling, and its ions at that structure, its Hartree–Fock orbitals and its dipole in small fields, in PySCF (6 atoms): 1,657 s on 4 vCPUs (AMD EPYC).", "ωB97X-D3(BJ) single points of a neutral and its cation, with the neutral's Hartree–Fock orbitals and G0W0 levels, in PySCF (6 atoms): 53 s on 4 vCPUs (Intel Xeon)."]}